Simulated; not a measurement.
{"material": "amorphous SiO₂/largely crystalline HfO₂ with an oxide layer of Mo, at 3.6×10¹⁴ cations/cm²", "family": "thinner and thicker dipole layers between amorphous silica and largely crystalline hafnia", "design": {"dopant": "Mo", "codopant": null, "share": 50, "cations": 4}, "added_cations_1e14_per_cm2": {"Mo": 3.63}, "method": "Learned potentials made this structure. NEP89 quenched the two films, and PET-MAD relaxed them, and then, with every mass set to 25 u, melted the middle of the stack at 5000 K, held it at 3200 K for 4.5 ps, cooled it to 1400 K in 9 ps and then to 100 K, and relaxed it. r²SCAN at 500 eV (PAW, Γ point, dipole correction) then relaxed it for up to 12 steps, towards 0.12 eV/Å. Atoms tagged 0 stayed where the potentials put them, and those tagged 2 moved as one body. The undoped stacks' and crystalline oxides' values were calculated beforehand in the DFT code, with the same PAW files. A threshold shift is the vacuum step of a blank, which is the same stack with a layer of HfO₂, less this stack's. The blank's layer has as many cations as this one. What HSE06 adds to the blank is taken from a blank with eight. No cell was tested for whether bonds still join the silica to the hafnia.", "check_against_measurements": "At this dose the method failed its check. With La, Al and Y, mean shifts from the blank were 0.165 V off, where predicting no shift gives 0.166, though the three came out in the measured order. From the stack with no layer, which wasn't the check's zero, they were 0.05 V off. The measured values were interpolated or scaled from other doses, and the other elements and quantities are unchecked at this one. No measured shift was compared for Mo.", "limits": "There is no silicon channel, gate metal or fixed charge, and the layer was put at the interface by hand. The potentials have no explicit long-range electrostatics. PET-MAD's energies favour large dipoles more than r²SCAN's do, so it probably exaggerates differences between layers. The slab's free faces can set its gap. The melt's height is fixed by an assumed volume for each oxide, which the added thickness mostly repeats.", "note": "This is one small glass. Its step scatters from glass to glass by 0.6 to 1.2 V, depending on the layer, so only the mean of many is a prediction. A state's shares are as the DFT code divides it among the atoms, and another division would give other shares.", "zero_of_the_shifts": "The blank only adds HfO₂ to HfO₂, which should shift nothing, yet its vacuum step lies 0.21 ± 0.05 V from that of the stack with no layer, for an unknown cause. So the zero of these shifts is unsure by about that much, and those from the blank were mostly more negative than the measured ones. This layer's mean shift is negative from the blank and positive from the stack with no layer, so the calculation doesn't show which way it moves a threshold.", "r2SCAN": {"vacuum_step_hafnia_less_silica_eV": -1.218, "slab_gap_eV": 2.396, "highest_filled_state_shares": {"Si": 0.0, "O": 0.95, "Hf": 0.05, "Mo": 0.0}, "lowest_empty_state_shares": {"Si": 0.01, "O": 0.4, "Hf": 0.03, "Mo": 0.56}, "threshold_shift_V": -0.494, "largest_force_left_eV_per_angstrom": 0.084, "dopants": {"Mo": {"effective_coordination_number": 4.14, "oxygen_bond_angstrom": 1.803, "share_of_its_oxygens_on_Si": 0.26, "share_of_its_oxygens_on_Hf": 0.63}}, "Si_O_Si_bridges": 43, "oxygens_on_one_Si": 10, "O_O_bonds": 0}, "structure_from_the_learned_potentials": {"cell_angstrom": [10.5, 10.5, 29.0], "elements": "Si O Si O O O O Si Si Si O Si Si O O O O O Si O O O Si Si O O Si O O Si Si O Si O O O O O Si O O Si O O O O O Si Si O O O O Si Si O O O O O O Si Si O O O O Si O Si O O O Hf Hf O Hf Hf O Hf Hf O O O O O O O O O Hf Hf Hf O O O O O O O Hf Hf Hf Hf O O O O Hf O O O Hf O O Hf O O O O O Hf O O O O O Hf O O O O Hf O Hf Hf Hf Hf O O O O O Hf O O Mo O O O O Mo O O Mo Mo O O O O", "tags": "1111100100001101100111010101011000010011100001010010110000011100101110112221112112112111112221111212111212121111121222121121221211121111121112211111111111111111", "positions_angstrom": [[6.583, 6.796, 9.85], [7.382, 1.871, 14.026], [3.263, 4.771, 12.112], [5.751, 2.874, 12.337], [7.446, 0.158, 10.155], [4.228, 0.771, 6.089], [3.615, 0.023, 8.444], [0.118, 5.149, 9.768], [8.544, 1.323, 6.205], [1.654, 8.799, 6.71], [7.317, 7.693, 6.187], [6.32, 3.353, 6.242], [0.481, 4.849, 12.97], [7.138, 3.058, 10.005], [10.498, 6.438, 8.631], [7.047, 5.615, 10.86], [9.169, 4.44, 9.735], [3.289, 8.769, 6.54], [4.272, 9.977, 7.059], [7.022, 8.156, 10.638], [2.105, 1.739, 14.859], [2.39, 7.08, 14.989], [1.027, 1.058, 5.921], [5.741, 2.954, 9.245], [3.034, 5.487, 8.106], [4.86, 1.864, 10.065], [7.544, 6.204, 6.829], [0.236, 5.385, 11.406], [8.376, 9.32, 8.07], [5.296, 5.422, 14.338], [7.92, 4.25, 10.725], [3.107, 3.1, 7.216], [0.102, 6.146, 7.051], [7.594, 2.522, 5.657], [7.888, 10.376, 5.79], [10.412, 5.695, 14.245], [9.104, 5.886, 6.522], [1.35, 9.315, 8.251], [4.509, 2.152, 11.621], [0.171, 3.273, 13.266], [2.08, 5.058, 13.133], [2.081, 4.222, 7.751], [1.308, 1.248, 7.526], [0.946, 4.78, 6.743], [2.177, 1.953, 5.143], [3.281, 3.196, 11.744], [8.712, 1.345, 7.85], [7.689, 9.486, 11.271], [7.343, 9.203, 6.79], [6.665, 4.953, 6.249], [8.188, 3.756, 12.26], [1.139, 9.95, 5.662], [7.14, 10.1, 12.672], [3.99, 5.632, 9.404], [8.544, 0.18, 8.974], [5.803, 9.532, 7.181], [6.145, 2.661, 7.72], [0.892, 7.412, 6.401], [7.179, 6.339, 8.408], [9.967, 0.2, 9.728], [1.222, 4.069, 9.169], [6.997, 3.258, 13.258], [2.012, 0.276, 8.638], [4.918, 3.121, 5.405], [3.094, 5.619, 10.749], [10.025, 1.533, 5.561], [1.812, 0.529, 10.223], [7.833, 0.321, 13.953], [4.954, 4.344, 9.357], [3.613, 2.255, 5.915], [4.981, 6.911, 9.554], [9.428, 0.407, 14.253], [1.999, 9.618, 22.009], [9.005, 7.946, 23.139], [0.266, 5.51, 21.53], [1.998, 6.834, 17.51], [9.018, 2.639, 20.949], [2.86, 0.272, 13.748], [9.014, 4.52, 22.036], [10.496, 2.014, 14.776], [5.717, 7.833, 19.326], [7.255, 6.701, 23.267], [3.72, 9.566, 15.241], [7.377, 1.047, 20.727], [5.503, 1.554, 22.713], [4.145, 0.829, 12.454], [7.617, 8.91, 19.545], [3.278, 8.633, 12.9], [3.803, 8.635, 19.687], [3.776, 3.522, 20.599], [3.746, 0.219, 22.546], [7.247, 0.218, 22.557], [5.502, 7.955, 23.132], [9.577, 5.532, 17.361], [1.944, 1.913, 18.906], [1.139, 0.028, 12.763], [9.247, 3.119, 15.812], [3.757, 9.141, 23.849], [1.666, 4.323, 16.482], [9.005, 1.55, 22.729], [0.392, 0.402, 18.641], [0.616, 5.971, 16.105], [3.87, 0.094, 18.887], [3.765, 5.513, 21.529], [5.574, 1.719, 19.057], [2.004, 1.554, 22.711], [7.285, 6.254, 19.597], [1.994, 7.047, 21.332], [8.646, 3.732, 17.502], [3.695, 0.969, 20.704], [9.03, 10.274, 17.532], [0.567, 1.396, 16.815], [2.011, 2.639, 20.932], [5.516, 4.527, 22.026], [3.465, 5.978, 19.554], [0.244, 0.216, 22.556], [5.496, 7.046, 21.326], [3.755, 6.699, 23.27], [6.684, 3.885, 17.299], [0.251, 9.136, 23.857], [5.164, 6.912, 17.697], [7.241, 0.366, 18.815], [7.244, 9.139, 23.857], [2.052, 9.808, 18.39], [2.014, 4.524, 22.028], [0.256, 6.695, 23.276], [0.267, 6.3, 19.667], [7.27, 5.511, 21.529], [0.259, 3.59, 20.508], [3.998, 3.587, 17.727], [10.21, 8.21, 15.781], [5.504, 9.619, 21.997], [2.35, 2.441, 16.953], [10.49, 8.82, 19.189], [3.716, 5.608, 17.522], [9.024, 7.349, 19.304], [5.533, 2.645, 20.951], [2.001, 7.95, 23.137], [6.843, 1.243, 16.939], [8.941, 2.158, 18.819], [0.181, 0.978, 20.637], [9.008, 7.043, 21.331], [8.999, 9.614, 22.011], [1.914, 7.766, 19.329], [4.399, 5.214, 15.625], [1.198, 8.42, 10.877], [3.757, 7.971, 14.424], [4.579, 5.267, 12.894], [7.455, 9.683, 15.129], [7.276, 3.611, 20.494], [5.057, 2.541, 15.332], [5.509, 2.466, 16.966], [8.016, 7.774, 17.232], [9.274, 9.257, 11.628], [8.74, 9.003, 16.276], [0.508, 9.912, 11.133], [5.63, 9.721, 18.379], [3.912, 1.126, 17.101], [5.411, 7.125, 14.34], [6.648, 4.519, 14.244]]}, "structure_after_r2SCAN": {"cell_angstrom": [10.5, 10.5, 29.0], "elements": "Si O Si O O O O Si Si Si O Si Si O O O O O Si O O O Si Si O O Si O O Si Si O Si O O O O O Si O O Si O O O O O Si Si O O O O Si Si O O O O O O Si Si O O O O Si O Si O O O Hf Hf O Hf Hf O Hf Hf O O O O O O O O O Hf Hf Hf O O O O O O O Hf Hf Hf Hf O O O O Hf O O O Hf O O Hf O O O O O Hf O O O O O Hf O O O O Hf O Hf Hf Hf Hf O O O O O Hf O O Mo O O O O Mo O O Mo Mo O O O O", "tags": "1111100100001101100111010101011000010011100001010010110000011100101110112221112112112111112221111212111212121111121222121121221211121111121112211111111111111111", "positions_angstrom": [[6.563, 6.796, 9.837], [7.314, 1.883, 13.957], [3.191, 4.751, 12.053], [5.688, 2.886, 12.282], [7.409, 0.173, 10.111], [4.228, 0.771, 6.089], [3.615, 0.023, 8.444], [0.1, 5.135, 9.737], [8.544, 1.323, 6.205], [1.654, 8.799, 6.71], [7.317, 7.693, 6.187], [6.32, 3.353, 6.242], [0.422, 4.784, 12.901], [7.124, 3.051, 9.993], [10.498, 6.438, 8.631], [7.031, 5.62, 10.845], [9.145, 4.436, 9.701], [3.289, 8.769, 6.54], [4.272, 9.977, 7.059], [7.005, 8.161, 10.604], [1.981, 1.812, 14.759], [2.265, 7.086, 14.851], [1.027, 1.058, 5.921], [5.724, 2.95, 9.241], [3.034, 5.487, 8.106], [4.841, 1.843, 10.032], [7.544, 6.204, 6.829], [0.216, 5.374, 11.36], [8.376, 9.32, 8.07], [5.206, 5.45, 14.229], [7.899, 4.255, 10.698], [3.107, 3.1, 7.216], [0.102, 6.146, 7.051], [7.594, 2.522, 5.657], [7.888, 10.376, 5.79], [10.3, 5.648, 14.125], [9.104, 5.886, 6.522], [1.35, 9.315, 8.251], [4.452, 2.149, 11.577], [0.084, 3.208, 13.145], [2.022, 4.968, 13.105], [2.081, 4.222, 7.751], [1.308, 1.248, 7.526], [0.946, 4.78, 6.743], [2.177, 1.953, 5.143], [3.221, 3.188, 11.642], [8.712, 1.345, 7.85], [7.625, 9.508, 11.232], [7.343, 9.203, 6.79], [6.665, 4.953, 6.249], [8.14, 3.767, 12.235], [1.139, 9.95, 5.662], [6.988, 10.122, 12.585], [3.973, 5.631, 9.409], [8.544, 0.18, 8.974], [5.803, 9.532, 7.181], [6.145, 2.661, 7.72], [0.892, 7.412, 6.401], [7.179, 6.339, 8.408], [9.954, 0.225, 9.735], [1.206, 4.051, 9.151], [6.925, 3.283, 13.204], [2.012, 0.276, 8.638], [4.918, 3.121, 5.405], [3.022, 5.636, 10.712], [10.025, 1.533, 5.561], [1.79, 0.514, 10.228], [7.633, 0.299, 13.907], [4.935, 4.339, 9.38], [3.613, 2.255, 5.915], [4.962, 6.909, 9.546], [9.222, 0.259, 14.275], [1.776, 9.601, 21.786], [8.782, 7.929, 22.916], [0.043, 5.493, 21.308], [1.78, 6.914, 17.33], [8.795, 2.624, 20.734], [2.821, 0.31, 13.766], [8.791, 4.503, 21.813], [10.355, 1.915, 14.628], [5.471, 7.814, 19.094], [7.032, 6.684, 23.044], [3.62, 9.549, 15.224], [7.161, 1.026, 20.501], [5.28, 1.537, 22.49], [4.073, 0.846, 12.436], [7.382, 8.884, 19.313], [3.208, 8.71, 12.859], [3.578, 8.65, 19.498], [3.55, 3.516, 20.383], [3.523, 0.202, 22.323], [7.024, 0.201, 22.335], [5.279, 7.938, 22.91], [9.343, 5.566, 17.193], [1.726, 1.92, 18.717], [1.051, 0.11, 12.823], [9.159, 3.126, 15.632], [3.534, 9.124, 23.626], [1.534, 4.423, 16.425], [8.782, 1.533, 22.506], [0.164, 0.396, 18.437], [0.41, 6.028, 15.98], [3.65, 0.094, 18.677], [3.543, 5.496, 21.306], [5.358, 1.707, 18.839], [1.781, 1.537, 22.488], [7.062, 6.234, 19.366], [1.771, 7.03, 21.109], [8.459, 3.735, 17.286], [3.483, 0.971, 20.492], [8.823, 10.257, 17.34], [0.393, 1.372, 16.618], [1.789, 2.633, 20.731], [5.293, 4.51, 21.803], [3.292, 5.974, 19.333], [0.022, 0.199, 22.333], [5.273, 7.03, 21.104], [3.532, 6.682, 23.047], [6.506, 3.866, 17.07], [0.028, 9.119, 23.635], [4.899, 6.964, 17.435], [7.021, 0.331, 18.6], [7.022, 9.122, 23.635], [1.829, 9.818, 18.195], [1.792, 4.507, 21.805], [0.033, 6.678, 23.053], [0.054, 6.294, 19.449], [7.047, 5.494, 21.306], [0.035, 3.58, 20.291], [3.834, 3.596, 17.537], [10.035, 8.175, 15.599], [5.281, 9.602, 21.774], [2.167, 2.498, 16.808], [10.266, 8.82, 19.0], [3.465, 5.615, 17.312], [8.802, 7.327, 19.074], [5.303, 2.63, 20.734], [1.778, 7.933, 22.915], [6.633, 1.216, 16.731], [8.745, 2.167, 18.598], [-0.043, 0.967, 20.423], [8.785, 7.026, 21.108], [8.776, 9.597, 21.789], [1.679, 7.806, 19.137], [4.239, 5.199, 15.452], [1.115, 8.454, 10.923], [3.664, 7.972, 14.358], [4.529, 5.269, 12.771], [7.152, 9.666, 15.03], [7.05, 3.594, 20.277], [4.882, 2.518, 15.117], [5.316, 2.457, 16.765], [7.813, 7.792, 17.011], [9.204, 9.328, 11.644], [8.559, 9.004, 16.058], [0.456, 9.956, 11.17], [5.399, 9.716, 18.173], [3.699, 1.149, 16.902], [5.335, 7.138, 14.235], [6.57, 4.553, 14.176]]}, "run_times": ["melt and quench of 2 cells with the learned potential PET-MAD, 64 runs (160 atoms): 2,015 to 5,347 s each on 4 vCPUs (AMD EPYC, Intel Xeon).", "r²SCAN relaxation, 128 runs (160 atoms): 120 to 696 s each on 16 vCPUs (AMD EPYC, Intel Xeon).", "HSE06 single point, 4 runs (160 atoms): 704 to 788 s each on 16 vCPUs (AMD EPYC, Intel Xeon)."]}